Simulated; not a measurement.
{"formula": "KTl4I5", "space_group": "Immm", "property": "band gap", "method": {"name": "HSE06, without phonons or spin–orbit coupling, but for the values that name the coupling", "program": "dft", "known_error": "In our tests on ten halides of Tl or Pb, HSE06 without spin–orbit coupling missed the measured gap by 0.3 eV on average, either way."}, "notes": ["HSE06's band edges were sought on its k-mesh, at points where the ground state's bands lie at or near their edges, and where its own levels pointed to a narrower gap. So a place that symmetry doesn't fix is usually taken from those bands, and is only rough.", "The change that spin–orbit coupling makes to the gap is from HSE06 made self-consistent with it.", "In our tests on five halides of Tl or Pb, HSE06's gap with the coupling was 0.4 to 1.0 eV narrower than the measured one.", "Coordinates of k are in the reciprocal axes of the conventional cell."], "values": {"band_gap_eV": 2.92, "gap_type": "indirect, but nearly direct", "valence_top_at": "near k = (0, 0.46, 0)", "conduction_bottom_at": "zone-boundary point k = (0, 0.5, 0.5)", "least_direct_gap_eV": 2.95, "least_direct_gap_at": "near k = (0, 0.46, 0)", "band_gap_with_spin_orbit_eV": 2.52, "gap_type_with_spin_orbit": "direct, or nearly so", "least_direct_gap_with_spin_orbit_eV": 2.52}, "structure": {"cell": {"a": 4.919, "b": 6.96, "c": 24.675}, "sites": [["K", "2a", 0, 0, 0], ["Tl", "4i", 0, 0, 0.2003], ["Tl", "4i", 0, 0, 0.3997], ["I", "2d", 0.5, 0, 0.5], ["I", "4j", 0.5, 0, 0.0997], ["I", "4j", 0.5, 0, 0.2999]], "relaxed_in": "r²SCAN+rVV10", "starting_structure": "a calculated one from the Alexandria database"}, "ground_state": {"method": "r²SCAN+rVV10", "program": "dft", "energy_above_hull_meV_per_atom": 17, "band_gap_eV": 2.59, "band_gap_with_spin_orbit_eV": 2.19, "magnetic_order": "none"}, "notes_on_the_results": {"notes": ["At their nearest, the two edges' k-points lie 0.13 Å⁻¹ apart."]}, "run_times": {"this_property": ["HSE06 single point with band energies, 2 runs (10 atoms): 22 s (15 k-points, bands at 2 k-points) and 41 s (25 k-points, bands at 5 k-points) on 16 vCPUs (Intel Xeon).", "HSE06+SOC single point with band energies (10 atoms, 15 k-points, bands at 2 k-points): 67 s on 32 vCPUs (Intel Xeon).", "Together these used 53 vCPU-minutes."]}}